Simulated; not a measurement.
{"formula": "Y2Pt2In3", "space_group": "C2/m", "property": "plasma frequency and Fermi velocity", "method": {"name": "r²SCAN", "program": "The DFT code and BoltzTraP2 26.3.1", "known_error": "In our tests on 28 metals, its plasma frequencies missed the measured ones by 13% in the median and were mostly too high, most of all in the magnets Fe and FeSn, at 1.7 and 2.6 times the measured."}, "notes": ["BoltzTraP2 interpolated the bands from 1016 irreducible k-points. The sums over the Fermi surface are at 300 K, without spin–orbit coupling. The plasma frequency is Drude's, unscreened. All electrons are taken to have one mean free path λ, which isn't calculated. Correlations that make electrons heavier are left out."], "structure": {"cell": {"a": 10.421, "b": 4.369, "c": 7.367, "beta": 112.42}, "sites": [["Y", "4i", 0.3512, 0, 0.2049], ["Pt", "4i", 0.3464, 0, 0.7939], ["In", "2a", 0, 0, 0], ["In", "4i", 0.123, 0, 0.4427]], "relaxed_in": "r²SCAN", "starting_structure": "a calculated one from the Alexandria database"}, "values": {"plasma_frequency_eV": 4.0, "rms_fermi_velocity_1e5_m_per_s": 4.31, "resistivity_times_mean_free_path_1e-16_ohm_m2": 15.0, "lowest_plasma_frequency_eV": 3.62, "highest_plasma_frequency_eV": 4.4, "resistivity_times_mean_free_path_along_best_axis_1e-16_ohm_m2": 13.1, "resistivity_times_mean_free_path_along_worst_axis_1e-16_ohm_m2": 17.7}, "ground_state": {"method": "r²SCAN", "program": "dft", "energy_above_hull_meV_per_atom": 76, "magnetic_order": "none"}, "notes_on_the_results": {"notes": ["The plasma frequency is 4.40 eV along b, 3.95 at 9° from a and 3.62 at 9° from the normal to the ab plane, with a root mean square of 4.00. On their own k-mesh, these sums have 0.73 states per eV and atom at the Fermi level.", "The resistivity times λ is 13.1 × 10⁻¹⁶ Ω m² along b, 14.8 at 4° from a and 17.7 at 4° from the normal to the ab plane, with a harmonic mean of 15.0."]}, "run_times": {"this_property": ["r²SCAN single point with band energies, 5 runs (7 atoms, 288 k-points): from 9 s (bands at 134 k-points) to 20 s (bands at 320 k-points) on 16 vCPUs (AMD EPYC), summing to 72 s.", "BoltzTraP2, band interpolation and Boltzmann transport, 3 runs (7 atoms, 5 bands): from 5 s (134 irreducible k-points) to 7 s (1,016 irreducible k-points) on 4 vCPUs (AMD EPYC), summing to 18 s.", "Together these used 20 vCPU-minutes."]}}